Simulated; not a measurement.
{"material": "rock-salt CaO with 8 Sr for Ca in 16 formula units, with its cations in a quasi-random order, stress-free", "wanted": "its energy against competing phases", "series": ["rock-salt MO with 8 Sr for M in 16 formula units, with its cations in a quasi-random order, stress-free: M changes", "rock-salt CaO with 8 M for Ca in 16 formula units, with its cations in a quasi-random order, stress-free: M changes", "rock-salt CaO with n times 1 Sr for Ca, with its cations in a quasi-random order, stress-free: the share changes"], "method": "Plane-wave PAW DFT in VASP 6.6.1 (a patched build, r10), at 0 K and without spin, in a neutral periodic cell, Ca₈Sr₈O₁₆. It has a cutoff of 600 eV, mostly the GW potentials, a correction for Pulay stress, and 16 k-points, moved a quarter of a step off Γ. Its cations' order is the one in that cell whose pair correlations are nearest to a random alloy's. The learned potential PET-MAD searched for distortions from 34 shaken starts, and PBEsol relaxed its lowest minimum. As the cell repeats, its added Sr atoms form an endless network of sites under 4 Å apart. Each functional relaxed the atoms and the lattice itself, and went on downhill wherever a vibration at Γ was unstable, alone or with a strain, whose stiffness was taken from the learned potential. So only distortions with this cell's period were tried. Each other phase has its own search and relaxations, in a cell and on a k-mesh of its own. HSE06's energies are for the r²SCAN+rVV10 structures, as PBEsol's on a fine k-mesh plus the hybrid's change from it on a coarse one.", "definitions": "A formula unit is that of the undoped host, CaO, with its share of any added or missing atoms. Energies have no zero-point or thermal part, and no surfaces. A cell's framework is the bonds of the cations on Ca's sites, up to 1.3 times each one's mean length. The cell counts as its phase while it keeps most of the ideal framework's bonds, gains few others, and keeps roughly its shape, so it may be tilted, distorted, or rebuilt around a dopant. Coordinations are Hoppe's effective ones. Other compounds of these elements, which weren't tried, may lie lower.", "known_errors": ["Against measurements, where the first method is judged by marks that were set beforehand.", "Whether (Be,Mg)O films grow as rock salt or as wurtzite, in r²SCAN+rVV10, PBEsol, the LDA and HSE06: it's right in 2, 2, 2 and 2 of 2 (mark 100%). That passes.", "No energy of splitting has a check against measurements.", "In four cases, finer k-meshes moved these energies by up to 1.5 meV per formula unit (6% of that difference), and HSE06's by up to 4 meV (1% of that one).", "A doped cell is one arrangement, and not an average over them. So the arrangement, and the cell's shape, can decide the sign of a change, and of a trend with the share.", "The learned potential slightly favours polar forms. Of the first 135 cells that were searched again from another seed, two ended lower, by 1 and 4 meV per formula unit. "], "a_formula_unit_could_split_into": {"rock-salt CaO": 0.5, "rock-salt SrO": 0.5}, "its energy over the compounds into which it could split, in meV per formula unit": {"r²SCAN+rVV10": 71.8, "PBEsol": 66.8, "LDA": 73.5, "HSE06": 68.0, "methods_agree_on_the_sign": "yes"}, "each_phase_in_r²SCAN+rVV10": {"rock-salt": {"space_group": "P1", "a_b_c_A": [4.97, 4.969, 4.97], "volume_per_formula_unit_A3": 30.68, "mean_bond_A_and_coordination": {"Sr": [2.518, 6.0], "Ca": [2.447, 6.0]}, "framework's_bonds": {"ideal": 96, "lost": 0, "new": 0}, "largest_shift_from_an_ideal_site_A": 0.12, "HSE06_gap_eV": 4.97}, "rock-salt CaO": {"space_group": "Fm-3m", "a_b_c_A": [4.777, 4.777, 4.777], "volume_per_formula_unit_A3": 27.25, "mean_bond_A_and_coordination": {"Ca": [2.388, 6.0]}, "framework's_bonds": {"ideal": 48, "lost": 0, "new": 0}, "largest_shift_from_an_ideal_site_A": 0.0, "HSE06_gap_eV": 5.34}, "rock-salt SrO": {"space_group": "Fm-3m", "a_b_c_A": [5.142, 5.142, 5.142], "volume_per_formula_unit_A3": 33.99, "mean_bond_A_and_coordination": {"Sr": [2.571, 6.0]}, "framework's_bonds": {"ideal": 48, "lost": 0, "new": 0}, "largest_shift_from_an_ideal_site_A": 0.0, "HSE06_gap_eV": 4.81}}, "run_times": ["a search with the learned potential PET-MAD, 3 runs (16 to 32 atoms): 34 to 55 s each on 16 vCPUs (AMD EPYC, Intel Xeon).", "PBEsol relaxation in VASP, 2 runs (32 atoms): 577 to 690 s each on 32 vCPUs (AMD EPYC).", "PBEsol forces on displaced atoms in VASP, 14 runs (32 atoms): 1,124 to 2,127 s each on 32 vCPUs (AMD EPYC, Intel Xeon).", "r²SCAN+rVV10 relaxation in VASP, 2 runs (32 atoms): 1,010 to 1,817 s each on 32 vCPUs (AMD EPYC).", "PBEsol permittivity and Born charges by perturbation theory in VASP, 2 runs (32 atoms): 977 to 1,221 s each on 32 vCPUs (AMD EPYC).", "r²SCAN+rVV10 forces on displaced atoms in VASP, 13 runs (32 atoms): 599 to 2,978 s each on 32 vCPUs (AMD EPYC, Intel Xeon).", "r²SCAN+rVV10 relaxation under constant forces in VASP, 2 runs (32 atoms): 1,201 to 1,345 s each on 32 vCPUs (AMD EPYC).", "r²SCAN+rVV10 levels on a fine mesh in VASP (32 atoms): 450 s on 32 vCPUs (AMD EPYC).", "PBEsol relaxation under constant forces in VASP, 2 runs (32 atoms): 373 to 495 s each on 32 vCPUs (AMD EPYC).", "PBEsol levels on a fine mesh in VASP, 2 runs (32 atoms): 450 to 472 s each on 32 vCPUs (AMD EPYC).", "LDA relaxation in VASP (32 atoms): 565 s on 32 vCPUs (Intel Xeon).", "LDA forces on displaced atoms in VASP, 6 runs (32 atoms): 396 to 1,293 s each on 32 vCPUs (AMD EPYC).", "LDA permittivity and Born charges by perturbation theory in VASP (32 atoms): 936 s on 32 vCPUs (AMD EPYC).", "LDA relaxation under constant forces in VASP, 2 runs (32 atoms): 237 to 451 s each on 32 vCPUs (AMD EPYC, Intel Xeon).", "LDA levels on a fine mesh in VASP (32 atoms): 418 s on 32 vCPUs (AMD EPYC).", "HSE06 single point in VASP, 3 runs (16 to 32 atoms): 238 to 1,180 s each on 32 vCPUs (AMD EPYC, Intel Xeon).", "dielectric-dependent hybrid single point in VASP (32 atoms): 1,456 s on 32 vCPUs (AMD EPYC).", "PBEsol relaxation in VASP, 4 runs (16 atoms): 96 to 211 s each on 16 vCPUs (AMD EPYC).", "PBEsol forces on displaced atoms in VASP, 2 runs (16 atoms): 248 to 356 s each on 16 vCPUs (AMD EPYC).", "r²SCAN+rVV10 relaxation in VASP, 2 runs (16 atoms): 925 to 951 s each on 16 vCPUs (AMD EPYC).", "PBEsol permittivity and Born charges by perturbation theory in VASP, 2 runs (16 atoms): 528 to 752 s each on 16 vCPUs (AMD EPYC).", "r²SCAN+rVV10 forces on displaced atoms in VASP, 2 runs (16 atoms): 694 to 888 s each on 16 vCPUs (AMD EPYC).", "LDA relaxation in VASP, 2 runs (16 atoms): 184 to 299 s each on 16 vCPUs (AMD EPYC).", "LDA forces on displaced atoms in VASP, 2 runs (16 atoms): 131 to 158 s each on 16 vCPUs (AMD EPYC, Intel Xeon).", "PBEsol levels on a fine mesh in VASP, 2 runs (16 atoms): 141 to 185 s each on 16 vCPUs (AMD EPYC, Intel Xeon)."]}